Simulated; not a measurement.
{"formula": "Mg3RuPd2Sn3", "space_group": "P-62m", "property": "Mössbauer parameters", "of": {"nucleus": "119Sn"}, "method": {"name": "r²SCAN", "program": "dft", "known_error": "In our tests its isomer shifts missed 27 measured ones by 0.12 mm/s on average, and its splittings were typically a quarter off, and too large for tin(II)."}, "notes": ["The parameters are for atoms at rest. Velocities are for the γ ray of 23.87 keV. The splitting has the sign of eQVzz, for the excited level's tabulated quadrupole moment Q of −132 mb (Stone, IAEA, INDC(NDS)-0833, 2021).", "The isomer shift is against CaSnO₃ or SnO₂, from the density at the nucleus by a straight line that is fitted to the measured shifts of 27 sites. How well it ranks similar crystals hasn't been tested.", "Spin–orbit coupling is left out, which can move the gradients at and beside Sn. In our tests it moved some heavy elements' by next to nothing, and Bi's in Bi₂Se₃ by over half."], "values": {"sites": {"Sn": {"isomer_shift_mm_per_s": 1.79, "quadrupole_splitting_mm_per_s": 1.04, "Vzz_1e21_V_per_m2": -11.6, "asymmetry": 0.71, "Vzz_axis": "at right angles to c"}}}, "structure": {"cell": {"a": 7.566, "c": 3.369}, "sites": [["Mg", "3f", 0.3845, 0, 0], ["Ru", "1a", 0, 0, 0], ["Pd", "2d", "1/3", "2/3", 0.5], ["Sn", "3g", 0.7203, 0, 0.5]], "relaxed_in": "r²SCAN", "starting_structure": "a calculated one from the Alexandria database"}, "ground_state": {"method": "r²SCAN", "program": "dft", "energy_above_hull_meV_per_atom": 8, "magnetic_order": "none"}, "notes_on_the_results": {"notes": ["By Löwdin's projections, Sn's valence shell holds 1.52 s and 3.20 p electrons, of which the p orbital along the axis of Vzz holds 1.13 electrons, and the two across it 1.03 each on average. These counts move charge from anions to cations, so they compare only between sites with like neighbours, and to about 0.03 electron. In our tests an imbalance of under 0.2 electron followed the gradient poorly. In a few test crystals an s electron was worth about +3.6 mm/s of shift, and a p electron −0.4."]}, "run_times": {"this_property": ["r²SCAN single point with electric field gradients (9 atoms, 2,904 k-points): 19 s on 16 vCPUs (AMD EPYC).", "r²SCAN single point with electric field gradients (9 atoms, 1,539 k-points): 42 s on 4 vCPUs (AMD EPYC).", "r²SCAN single point (9 atoms, 720 k-points): 37 s on 4 vCPUs (AMD EPYC).", "Together these used 10 vCPU-minutes."]}}